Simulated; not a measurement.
{"material": "amorphous Si₇₄Zn₂₀Ti₆ oxide", "family": "silicate glasses and oxynitrides", "design": {"base": "Si", "second": "Ti", "second_percent": 6, "third": "Zn", "third_percent": 20, "fourth": null, "fourth_percent": 0, "nitrogen": 0}, "nominal_atomic_percent": {"O": 64.29, "Si": 26.43, "Ti": 2.14, "Zn": 7.14}, "method": "One cell of this glass, which learned potentials quenched from the melt and DFT then relaxed. One cell's values scatter about the glass's. Springs kept the hot anions from pairing. So fast a quench leaves more disorder than a real glass has, and the composition may really crystallise or unmix. VASP then calculated the cells in r²SCAN+rVV10 at one k-point, without spin. A cell counts as relaxed if no force is over 0.15 eV/Å. A learned potential proposes how the ions follow a strain or a field, and directions in which it slides are pinned. That can leave one cell's modulus a fifth too high. The moduli are Voigt's averages, an upper bound. Neighbours are counted within 1.32 times the cation's usual distance to its three nearest anions, and their means are over the cations. The mean bond length averages each kind of bond's median. The formation energy is from the elements' crystals and molecules, whose runs had their own cutoff and k-meshes, with no correction. The electrons' responses are plain r²SCAN's. The spectrum is of independent electrons on a finer mesh, with the empty bands raised by HSE06's shift. Tauc's line is fitted where α is 30,000 to 100,000 per cm, and no gap is given where it ends well below the cells' lowest transitions. The index is at 633 nm, from ε∞ in a finite field, with that spectrum's dispersion.", "check_against_measurements": {"summary": "Against measurements on dense films and bulk glasses of oxides and oxynitrides, this method's mean error, and its root-mean-square error in a change, were: density 1% low and 5% (45 cases); Young's modulus 18% low and 21% (29 cases); index 1% high and 3% (34 cases); dielectric constant κ 3% low and 37% (76 cases); Tauc gap 13% low and 23% (31 cases, and 1 with no value). Over amorphous materials of all sorts, they were 1% high and 2% for 50 bond lengths, and 1% high and 13% for 53 coordination numbers. No formation energy or thermal conductivity was compared.", "properties": {"density": {"bar": "met", "least_change_taken_as_resolved": "12%"}, "Young's modulus": {"bar": "missed, with an error in a change of 21% (23% among films), against a bar of 11% and 64% for predicting no change", "least_change_taken_as_resolved": "26%"}, "refractive index": {"bar": "missed, with an error in a change of 4.1% among films, against a bar of 3.5% and 19% for predicting no change", "least_change_taken_as_resolved": "7%"}, "dielectric constant κ": {"bar": "missed, with an error in a change of 37% (45% among films), against a bar of 15% and 90% for predicting no change", "least_change_taken_as_resolved": "45%"}, "Tauc gap": {"bar": "missed, with an error in a change of 23%, against a bar of 9% and 39% for predicting no change", "least_change_taken_as_resolved": "26%"}, "mean bond length": {"bar": "missed, with an error in a change of 2.7% among films, against a bar of 2% and 22% for predicting no change", "least_change_taken_as_resolved": "4%"}, "mean coordination number": {"bar": "missed, with an error in a change of 13% (15% among films), against a bar of 10% and 69% for predicting no change", "least_change_taken_as_resolved": "17%"}}}, "atoms_in_the_cell": {"O": 63, "Si": 26, "Ti": 2, "Zn": 7}, "density_g_per_cm3": 2.731, "youngs_modulus_gpa": 69.139, "mean_coordination": 4.2, "mean_bond_length_angstrom": 1.727, "formation_energy_ev_per_atom": -2.766, "static_dielectric_constant": 5.296, "refractive_index": 1.563, "tauc_gap_ev": 4.832, "bulk_modulus_gpa": 49.097, "shear_modulus_gpa": 27.321, "electronic_dielectric_constant": 2.403, "hse06_gap_between_levels_at_gamma_ev": 4.923, "failures": [], "structure_from_the_learned_potential": {"cubic_cell_side_angstrom": 11.207, "positions_angstrom": {"O": [[9.303, 8.442, 8.532], [8.247, 6.398, 8.856], [0.553, 3.448, 9.715], [10.001, 10.383, 0.888], [5.125, 5.19, 7.941], [0.928, 3.557, 7.309], [3.757, 1.138, 5.178], [7.355, 6.669, 1.548], [2.344, 7.896, 7.095], [9.808, 2.205, 2.515], [7.001, 4.947, 10.773], [3.002, 5.12, 2.223], [0.477, 6.033, 2.322], [1.43, 7.809, 4.62], [5.369, 5.463, 2.959], [3.872, 7.625, 2.463], [6.745, 7.51, 10.297], [7.506, 0.248, 0.751], [10.141, 2.395, 7.802], [0.703, 1.019, 3.373], [10.135, 0.354, 9.802], [9.661, 7.557, 2.673], [1.531, 10.975, 5.498], [7.805, 9.218, 1.899], [4.758, 7.918, 7.768], [7.452, 7.517, 4.008], [2.192, 3.322, 5.06], [3.026, 9.434, 9.16], [8.981, 5.703, 5.573], [9.081, 4.2, 0.936], [4.731, 3.568, 4.691], [4.919, 6.172, 0.519], [10.936, 4.118, 4.97], [10.423, 5.282, 7.841], [1.516, 5.11, 0.138], [10.341, 0.832, 5.549], [4.926, 2.868, 9.423], [1.578, 5.72, 6.11], [0.967, 3.414, 2.161], [3.513, 9.849, 4.081], [10.872, 7.644, 6.579], [9.304, 3.823, 9.504], [2.911, 4.552, 9.072], [3.854, 3.017, 7.081], [8.653, 4.294, 3.528], [8.203, 9.475, 10.402], [1.183, 10.503, 10.615], [7.589, 7.391, 6.652], [10.777, 9.884, 4.089], [7.245, 2.595, 1.988], [5.244, 1.672, 0.469], [4.09, 6.234, 5.122], [0.293, 1.322, 0.743], [6.515, 5.345, 5.281], [3.441, 0.686, 9.866], [3.712, 10.155, 6.686], [8.711, 2.882, 5.752], [2.882, 2.895, 11.071], [1.189, 8.92, 2.079], [8.487, 0.617, 7.489], [3.617, 10.109, 0.498], [9.455, 7.214, 10.972], [7.634, 2.45, 10.662]], "Si": [[0.214, 0.064, 4.604], [8.677, 3.309, 2.263], [8.292, 4.01, 10.704], [1.477, 4.91, 1.763], [4.256, 3.901, 8.376], [0.189, 2.002, 2.2], [1.143, 7.294, 6.137], [1.962, 3.982, 10.272], [6.498, 6.357, 0.209], [8.065, 7.755, 2.522], [2.813, 10.468, 10.402], [8.459, 7.807, 9.883], [3.512, 8.938, 7.73], [3.631, 2.713, 5.509], [5.119, 5.12, 4.505], [7.558, 6.558, 5.293], [1.089, 4.178, 5.868], [9.399, 1.624, 6.577], [6.831, 1.687, 0.701], [11.036, 0.009, 11.116], [10.854, 3.786, 8.39], [4.242, 6.14, 2.001], [4.12, 1.981, 10.533], [9.332, 4.186, 4.995], [3.143, 10.839, 5.315], [8.402, 10.105, 0.682]], "Ti": [[9.405, 6.763, 7.436], [0.155, 8.335, 3.26]], "Zn": [[10.331, 6.396, 1.092], [3.083, 9.429, 2.097], [3.813, 6.315, 7.026], [8.936, 1.755, 9.283], [6.332, 6.807, 8.278], [3.442, 7.891, 4.318], [9.199, 10.316, 8.567]]}}, "structure_relaxed_by_dft": {"cubic_cell_side_angstrom": 11.169, "positions_angstrom": {"O": [[9.322, 8.399, 8.514], [8.223, 6.373, 8.82], [0.55, 3.46, 9.702], [9.964, 10.337, 0.885], [5.125, 5.173, 7.919], [0.937, 3.537, 7.29], [3.726, 1.13, 5.144], [7.306, 6.637, 1.538], [2.309, 7.899, 7.086], [9.784, 2.218, 2.525], [6.974, 4.928, 10.719], [3.004, 5.101, 2.255], [0.472, 6.003, 2.368], [1.444, 7.771, 4.589], [5.382, 5.431, 2.946], [3.904, 7.602, 2.453], [6.712, 7.492, 10.25], [7.483, 0.256, 0.748], [10.119, 2.381, 7.76], [0.714, 0.982, 3.343], [10.099, 0.337, 9.752], [9.614, 7.502, 2.673], [1.505, 10.923, 5.499], [7.767, 9.181, 1.887], [4.737, 7.874, 7.715], [7.397, 7.501, 3.994], [2.198, 3.342, 5.021], [3.04, 9.387, 9.152], [8.95, 5.714, 5.568], [9.071, 4.2, 0.917], [4.749, 3.528, 4.663], [4.883, 6.121, 0.498], [10.903, 4.13, 4.954], [10.414, 5.283, 7.814], [1.517, 5.131, 0.164], [10.291, 0.842, 5.493], [4.903, 2.85, 9.395], [1.582, 5.715, 6.125], [0.984, 3.39, 2.159], [3.476, 9.802, 4.067], [10.812, 7.65, 6.514], [9.278, 3.821, 9.44], [2.908, 4.564, 9.051], [3.831, 3.027, 7.049], [8.63, 4.327, 3.508], [8.172, 9.438, 10.354], [1.176, 10.431, 10.589], [7.556, 7.406, 6.64], [10.735, 9.818, 4.071], [7.224, 2.614, 1.988], [5.22, 1.672, 0.486], [4.071, 6.177, 5.104], [0.282, 1.322, 0.721], [6.503, 5.325, 5.29], [3.401, 0.692, 9.852], [3.7, 10.129, 6.67], [8.67, 2.901, 5.735], [2.875, 2.915, 11.063], [1.169, 8.843, 2.037], [8.455, 0.611, 7.457], [3.614, 10.084, 0.527], [9.416, 7.186, 10.96], [7.619, 2.446, 10.625]], "Si": [[0.201, 0.042, 4.579], [8.659, 3.327, 2.253], [8.277, 4.008, 10.648], [1.48, 4.893, 1.789], [4.245, 3.893, 8.352], [0.195, 1.986, 2.188], [1.132, 7.29, 6.113], [1.956, 3.999, 10.256], [6.46, 6.333, 0.19], [8.022, 7.717, 2.51], [2.806, 10.422, 10.386], [8.439, 7.778, 9.85], [3.503, 8.909, 7.71], [3.621, 2.704, 5.477], [5.123, 5.082, 4.489], [7.521, 6.562, 5.288], [1.093, 4.173, 5.854], [9.359, 1.625, 6.537], [6.808, 1.694, 0.708], [10.997, 11.163, 11.07], [10.817, 3.776, 8.368], [4.246, 6.107, 1.995], [4.093, 1.981, 10.516], [9.299, 4.201, 4.979], [3.117, 10.796, 5.302], [8.364, 10.069, 0.672]], "Ti": [[9.389, 6.744, 7.403], [0.149, 8.271, 3.243]], "Zn": [[10.321, 6.366, 1.098], [3.056, 9.386, 2.112], [3.757, 6.259, 7.008], [8.885, 1.727, 9.237], [6.307, 6.791, 8.233], [3.447, 7.84, 4.305], [9.193, 10.264, 8.491]]}}, "run_times": ["melt and quench on the learned potential PET-MAD-S 1.6 (with VASP's single points, to correct its pressure), 6 runs (98 to 101 atoms): 8,102 to 8,689 s each on 4 vCPUs (AMD EPYC).", "r²SCAN+rVV10 relaxation in VASP, 6 runs (98 to 101 atoms): 477 to 2,587 s each on 16 vCPUs (AMD EPYC).", "r²SCAN response to a field in VASP, 4 runs (98 atoms): 902 to 1,914 s each on 16 vCPUs (AMD EPYC, Intel Xeon).", "r²SCAN response to a field in VASP (again, by damped steps, as the Born charges had missed their sum rule), 3 runs (98 atoms): 1,598 to 2,423 s each on 16 vCPUs (AMD EPYC, Intel Xeon).", "r²SCAN+rVV10 force constants in VASP, 4 runs (98 atoms): 977 to 1,352 s each on 16 vCPUs (AMD EPYC, Intel Xeon).", "r²SCAN+rVV10 elastic constants in VASP, 6 runs (98 to 101 atoms): 1,661 to 3,390 s each on 16 vCPUs (AMD EPYC, Intel Xeon).", "HSE06 levels in VASP, 4 runs (98 atoms): 157 to 250 s each on 16 vCPUs (AMD EPYC).", "r²SCAN optical spectrum in VASP, 4 runs (98 atoms): 482 to 724 s each on 16 vCPUs (AMD EPYC)."]}